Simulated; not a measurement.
{"formula": "La3YTi4O14", "space_group": "R-3m", "property": "spin–orbit splittings at the band edges", "method": {"name": "r²SCAN with spin–orbit coupling", "program": "dft", "known_error": "In our tests on 11 semiconductors with no atom heavier than tellurium, r²SCAN's split-off energies were typically 5% under the measured ones (in Carrier and Wei, arXiv:cond-mat/0403409), while its gaps are usually too narrow, and its spin splittings have had only one test against measurement (Sakano et al., arXiv:1205.3005)."}, "notes": ["The bands, and so the gap, were made self-consistent with spin–orbit coupling, with no atom moved.", "The crystal has an inversion, which with time reversal keeps every level twofold, so no band's spins are split.", "The remaining notes are on the crystal's structure and ground state.", "In a wide-gap oxide of Ti, V, Nb, Ta, Mo or W, the gap in r²SCAN is typically 0 to 15% below the measured edge of absorption, by our tests."], "values": {"r²SCAN_gap_without_the_coupling_eV": 3.3, "r²SCAN_gap_with_the_coupling_eV": 3.29, "valence_top_at": "Γ", "conduction_bottom_at": "Γ", "valence_spin_splitting_meV": 0, "valence_spin_splitting_coefficient_α_eV_Å": 0, "conduction_spin_splitting_meV": 0, "conduction_spin_splitting_coefficient_α_eV_Å": 0}, "structure": {"cell": {"a": 7.314, "c": 17.926}, "sites": [["La", "9d", 0.5, 0, 0.5], ["Y", "3a", 0, 0, 0], ["Ti", "3b", 0, 0, 0.5], ["Ti", "9e", 0.5, 0, 0], ["O", "6c", 0, 0, 0.1188], ["O", "18h", 0.1321, 0.8679, 0.441], ["O", "18h", 0.134, 0.866, 0.6902]], "relaxed_in": "r²SCAN", "starting_structure": "a calculated one from the Materials Project"}, "ground_state": {"method": "r²SCAN", "program": "dft", "energy_above_hull_meV_per_atom": 50, "magnetic_order": "none"}, "notes_on_the_results": {"notes": ["Without the coupling, the valence edge at Γ has three levels within 13 meV. With it, the second pair of levels there lies 2.6 meV lower than the first, and the third 46 meV lower. The closest fit to one threefold level has a split-off energy of 43 meV. That doesn't count as a value, since unrelated levels can fit so small an energy by chance.", "Without the coupling, the conduction edge isn't a threefold level that lies clear of the other bands, so it gets no split-off energy."]}, "run_times": {"this_property": ["r²SCAN+SOC single point with band energies (22 atoms, 50 k-points, with a search for the band edges over many further k-points): 22 s on 16 vCPUs (AMD EPYC)."]}}